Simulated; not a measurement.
{"formula": "CsSnI3", "space_group": "Pnma", "property": "relaxed structure and ground state", "method": {"name": "r²SCAN", "program": "ABINIT 10.8.3", "in_general": "The crystal is relaxed with density functional theory in ABINIT, a plane-wave PAW code, using r²SCAN, a meta-GGA functional, with spin. DFT starts from a learned potential's guess (PET-MAD or PET-OMat) where that lies near the starting structure, and from the starting structure too where the guess goes far. A few collinear magnetic orders are tried wherever a moment survives, and the relaxation keeps the starting symmetry unless such an order lowers it. All this is at 0 K, for perfectly ordered crystals, without zero-point energy, spin–orbit coupling, a Hubbard U or long-range dispersion forces. ABINIT's PAW files are the JTH set, which was made with PBE.", "caveats": ["Spin–orbit coupling, which is left out, may narrow this gap. In our tests on 207 iodides, pooled over methods from PBE and r²SCAN to hybrids and G₀W₀, it took 0.2 eV off the gap in the median, and up to 0.5.", "Two forms have this group. This is the yellow one, and the black perovskite is calculated apart."]}, "values": {"volume_Å3_per_atom": 45.52, "density_g_per_cm3": 4.61, "formation_energy_eV_per_atom": -1.073, "band_gap_eV": 2.35, "least_direct_gap_eV": 2.44, "magnetic_order": "none"}, "structure": {"cell": {"a": 10.626, "b": 4.775, "c": 17.944}, "sites": [["Cs", "4c", 0.0832, 0.25, 0.1697], ["Sn", "4c", 0.3424, 0.25, 0.9383], ["I", "4c", 0.2064, 0.25, 0.7916], ["I", "4c", 0.3328, 0.25, 0.499], ["I", "4c", 0.4722, 0.25, 0.1151]], "relaxed_in": "r²SCAN", "starting_structure": "a measured one from the Crystallography Open Database", "before_relaxation": {"space_group": "Pnma", "cell": {"a": 10.349, "b": 4.763, "c": 17.684}, "sites": [["Cs", "4c", 0.0862, 0.25, 0.1696], ["Sn", "4c", 0.343, 0.25, 0.937], ["I", "4c", 0.204, 0.25, 0.7913], ["I", "4c", 0.3334, 0.25, 0.4993], ["I", "4c", 0.4694, 0.25, 0.1182]]}}, "measured": ["Measured at 300 K: a = 10.349 Å, b = 4.763 Å and c = 17.684 Å (Chung et al., Journal of the American Chemical Society, 2012; COD 4117956). The relaxed volume is 4.5% larger. In the measured cell, the relaxed fractional coordinates put every atom within 0.07 Å of its measured place."], "notes_on_the_results": {"notes": ["Relaxed CsSnI₃: space group Pnma, 20 atoms in the primitive cell, 45.52 Å³ per atom, 4.61 g/cm³", "Neighbours: Cs has 9 I at 3.93 to 4.25 Å. Sn has 6 I at 3.00 to 3.46 Å [SnI₆ octahedron, uneven bonds, angles 85 to 96°]. I1 has 1 Sn at 3.00 Å and 4 Cs (2 at 3.93 and 2 at 3.96 Å). I2 has 2 Sn at 3.22 Å (96° apart) and 3 Cs (2 at 3.99 and 1 at 4.03 Å). I3 has 3 Sn (2 at 3.24 and 1 at 3.46 Å) and 2 Cs at 4.04 and 4.25 Å.", "Formation energy: −1.073 eV per atom, from bcc Cs (space group Im-3m), grey Sn (space group Fd-3m) and solid I₂ (space group Cmce).", "Magnetism: no moments survive from a start with parallel spins.", "Band gap (r²SCAN): 2.35 eV, indirect, from a point near k = (0, 0.2, 0) to the zone-boundary point k = (0.5, 0, 0.5). The least direct gap is 2.44 eV, at a point near k = (0.34, 0, 0). Spin–orbit coupling, which is left out, may narrow this gap. In our tests on 207 iodides, pooled over methods from PBE and r²SCAN to hybrids and G₀W₀, it took 0.2 eV off the gap in the median, and up to 0.5. Here k is in the reciprocal axes of the conventional cell."]}, "run_times": {"this_calculation": ["ABINIT, r²SCAN single point (20 atoms, 6 k-points, spin-polarised, light settings): 9.2 min on 16 vCPUs (AMD EPYC).", "The learned potential PET-OMat, finite-difference Hessian to precondition DFT's relaxation, 2 runs (20 atoms): 11 to 12 s each on 4 vCPUs (Intel Xeon).", "ABINIT, r²SCAN relaxation, 2 runs (20 atoms): 30 min (6 k-points, 5 steps) and 31 min (30 k-points, 3 steps) on 16 vCPUs.", "ABINIT, r²SCAN single point with band energies (20 atoms, 12 k-points, bands at 64 k-points): 15 min on 16 vCPUs (AMD EPYC).", "Together these used 23 vCPU-hours."]}}